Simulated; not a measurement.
{"formula": "Ba5Sr3Au2", "space_group": "Ibam", "property": "Mössbauer parameters", "of": {"nucleus": "197Au"}, "method": {"name": "r²SCAN", "program": "dft", "known_error": "Those of linear gold(I) were 11 to 38% too small, and those of square-planar gold(III) up to 1.9 mm/s off, most of all where the measured one is near zero. These runs use the DFT code's usual PAW data, as the ground state did."}, "notes": ["The hyperfine field rests on the calculated magnetic order, leaves out its orbital and dipolar parts, which can be as large, and isn't given as a value. It has hardly been tested at this nucleus, and may be several times off.", "Spin–orbit coupling is left out, which can move the gradients at and beside Au. In our tests it moved some heavy elements' by next to nothing, and Bi's in Bi₂Se₃ by over half.", "The gradients are those of the magnetic state, whose order, uneven filling of the orbitals or slight distortion can give a site a gradient or an asymmetry that the structure's symmetry forbids.", "The line was fitted to shifts from −1.47 to +2.45 mm/s, so one outside that range may be further off.", "The remaining notes are on the crystal's structure and ground state.", "r²SCAN can give a metal moments that are too large, or that the real one lacks, and can choose the wrong order."], "caution": "The crystal's structure or ground state is in some doubt; see the notes after the results.", "values": {"sites": {"Au": {"isomer_shift_mm_per_s": null, "quadrupole_splitting_mm_per_s": 0.09, "Vzz_1e21_V_per_m2": 0.79, "asymmetry": 0.57, "Vzz_axis": "at 46° to its shortest bond (to Sr)", "contact_hyperfine_field_T": null}}}, "structure": {"cell": {"a": 13.033, "b": 18.042, "c": 9.062}, "sites": [["Ba", "4a", 0, 0, 0.25], ["Ba", "8g", 0, 0.2477, 0.25], ["Ba", "8j", 0.2412, 0.3762, 0], ["Sr", "4b", 0.5, 0, 0.25], ["Sr", "8j", 0.2546, 0.1234, 0], ["Au", "8j", 0.0065, 0.624, 0]], "relaxed_in": "r²SCAN", "starting_structure": "a calculated one from the Alexandria database"}, "ground_state": {"method": "r²SCAN", "program": "dft", "energy_above_hull_meV_per_atom": null, "magnetic_order": "ferromagnetic", "kind_of_order_is_decided_in_this_method": false}, "notes_on_the_results": {"notes": ["The parameters are for atoms at rest. Velocities are for the γ ray of 77.3 keV. The splitting has the sign of eQVzz, for the ground level's tabulated quadrupole moment Q of +547 mb (Stone, IAEA, INDC(NDS)-0833, 2021).", "At Au the isomer shift comes out as +8.63 mm/s.", "At Au, a coarser mesh of k-points changes the quadrupole splitting by 0.01 mm/s.", "At Au the calculation gives a contact hyperfine field of size 12.4 T.", "The isomer shift is against a source in Pt, from the density at the nucleus by a straight line that is fitted to the measured shifts of 12 sites. It misses those by nearly a fifth of their range, so the shift isn't given as a value.", "The remaining notes are on the crystal's structure and ground state.", "The magnetic order is undecided, since no order with opposed spins was tried.", "We don't give the energy above the hull, which is in doubt."]}, "run_times": {"this_property": ["r²SCAN single point with electric field gradients (20 atoms, 192 k-points, spin-polarised): 12 min on 16 vCPUs (Intel Xeon).", "r²SCAN single point with electric field gradients on a coarser k-mesh as a check (20 atoms, 96 k-points, spin-polarised): 7.7 min on 16 vCPUs (Intel Xeon).", "Together these used 5.1 vCPU-hours."]}}